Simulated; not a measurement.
{"formula": "TaCoNiIr", "space_group": "Pmmm", "property": "relaxed structure and formation energy", "method": {"name": "r²SCAN", "program": "dft", "known_error": "On magnetic metals in our tests, it missed measured formation enthalpies by 0.08 eV per atom and volumes by 2% on average. Its competing phases and elements may have used any of our builds. Put on one zero, their energies agreed within 0.13 meV per atom in nine of ten, but about one magnetic run in fifty ended in another state."}, "notes": ["A learned potential took the relaxation's first steps, and DFT finished it. No distortion of lower symmetry was looked for, except any that an order of spins or orbitals brings, so the crystal may be unstable against one.", "The values with spin–orbit coupling rest on a further run, with no atom moved and the spins started along c. All the others leave it out.", "The hull is built from a list of measured and predicted phases of these elements, in the same method. Most of those were relaxed by a learned potential and then loosely by DFT, which in a few left the potential's cell as it was.", "In our tests the cohesive energies of 22 transition metals missed by 0.4 eV per atom on average, and a compound carries its elements' errors in proportion.", "The states at the Fermi level are averaged over about 0.1 eV.", "Our list of phases has no other structure of this formula, so none was compared.", "r²SCAN puts the magnetic metals Cr, Fe and Co too low in energy beside many of their compounds, so one that has been made can seem unstable, most of all where that element is among its competing phases. In our tests, the formation energies of CoSb, Co₂P, Zr₂Co, HfCo₂, FeGe, FeSi and Cr₃Si lay about 0.1 to 0.2 eV per atom above measured ones, but those of Pt's alloys with Cr or Fe (CrPt₃, FePt, FePt₃ and Fe₃Pt) lay about as far below.", "r²SCAN can give a metal moments that are too large, or that the real one lacks, and can choose the wrong order."], "values": {"formation_energy_eV_per_atom": -0.408, "energy_above_hull_meV_per_atom": 4, "cohesive_energy_eV_per_atom": 6.52, "band_gap_eV": 0.0, "states_at_fermi_level_per_eV_per_atom": 0.29, "unenhanced_sommerfeld_coefficient_mJ_per_K2_per_mol_of_atoms": 0.68, "density_g_per_cm3": 15.64, "volume_Å3_per_atom": 13.03, "magnetic_order": "ferromagnetic", "kind_of_order_is_decided_in_this_method": true, "net_moment_μB_per_formula_unit": 0.87, "formation_energy_with_spin_orbit_eV_per_atom": -0.413, "band_gap_with_spin_orbit_eV": 0.0, "states_at_fermi_level_with_spin_orbit_per_eV_per_atom": 0.28, "dimensions_of_bonding": 3, "is_polar": false, "nearest_neighbours_Å": {"Ni–Ir": 2.63, "Ta–Co": 2.63}, "neighbours": {"Ta": "4 Co at 2.63 Å, 4 Ir at 2.64 Å and 4 Ni at 2.66 Å [cuboctahedron]", "Co": "4 Ta at 2.63 Å, 4 Ni at 2.64 Å and 4 Ir at 2.66 Å [cuboctahedron]", "Ni": "4 Ir at 2.63 Å, 4 Co at 2.64 Å and 4 Ta at 2.66 Å [cuboctahedron]", "Ir": "4 Ni at 2.63 Å, 4 Ta at 2.64 Å and 4 Co at 2.66 Å [cuboctahedron]"}, "shortest_distances_of_other_pairs_Å": {"Ta–Ta": 3.69, "Co–Co": 3.69, "Ni–Ni": 3.69, "Ir–Ir": 3.69}, "lowest_mixture_of_other_formulas": [{"formula": "TaNi2Ir", "space_group": "Cmcm", "share_of_atoms": 0.5, "formation_energy_eV_per_atom": -0.496, "structure_is_from": "OQMD"}, {"formula": "TaIr", "space_group": "Cmcm", "share_of_atoms": 0.25, "formation_energy_eV_per_atom": -0.652, "structure_is_by_analogy": true}, {"formula": "Co", "share_of_atoms": 0.25}], "energy_above_that_mixture_meV_per_atom": 4}, "structure": {"cell": {"a": 3.694, "b": 3.736, "c": 3.777}, "sites": [["Ta", "1a", 0, 0, 0], ["Co", "1f", 0.5, 0.5, 0], ["Ni", "1g", 0, 0.5, 0.5], ["Ir", "1d", 0.5, 0, 0.5]], "relaxed_in": "r²SCAN", "before_relaxation": {"source": "a calculated one from the Alexandria database", "space_group": "Pmmm", "cell": {"a": 3.715, "b": 3.751, "c": 3.826}, "sites": [["Ta", "1a", 0, 0, 0], ["Co", "1f", 0.5, 0.5, 0], ["Ni", "1g", 0, 0.5, 0.5], ["Ir", "1d", 0.5, 0, 0.5]]}}, "notes_on_the_results": {"notes": ["The formation energy is relative to bcc Ta, ferromagnetic fcc Co (lower in r²SCAN than its usual form), ferromagnetic fcc Ni and fcc Ir.", "The TaIr in the mixture lies 11 meV per atom below a measured form, which is in space group Pmma (COD 1523600)."]}, "run_times": {"relaxation_and_ground_state": ["The learned potential PET-OMat, first guess at the structure, which DFT may not use (4 atoms): 10 s on 4 vCPUs (AMD EPYC).", "r²SCAN single point, 16 runs: from 6 s (4 atoms, 180 k-points, spin-polarised) to 49 s (8 atoms, 320 k-points, spin-polarised, light settings) on 4 vCPUs, summing to 5.5 min.", "r²SCAN single point, 3 runs (spin-polarised): from 14 s (16 atoms, 160 k-points, light settings) to 40 s (16 atoms, 1,080 k-points) on 16 vCPUs (AMD EPYC), summing to 82 s.", "r²SCAN relaxation, 7 runs (spin-polarised): from 7 s (4 atoms, 686 k-points, 5 steps) to 91 s (16 atoms, 1,080 k-points, 4 steps) on 16 vCPUs (AMD EPYC), summing to 3.5 min.", "r²SCAN single point with band energies (4 atoms, 4,320 k-points, bands at 629 k-points, spin-polarised): 19 s on 16 vCPUs (AMD EPYC).", "r²SCAN single point with density of states (4 atoms, 2,662 k-points, spin-polarised): 14 s on 16 vCPUs (AMD EPYC).", "r²SCAN+SOC single point with density of states (4 atoms, 2,662 k-points): 34 s on 16 vCPUs (AMD EPYC).", "Together these used 2.0 vCPU-hours."]}}